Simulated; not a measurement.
{"material": "amorphous Bi₅₉Nb₄₁ oxide", "family": "optical oxide films and glasses", "design": {"base": "Bi", "second": "Nb", "second_percent": 41, "third": null, "third_percent": 0, "fourth": null, "fourth_percent": 0}, "nominal_atomic_percent": {"Bi": 20.27, "Nb": 14.09, "O": 65.64}, "method": "One cell of this glass, which learned potentials quenched from the melt and DFT then relaxed. One cell's values scatter about the glass's. Springs kept the hot anions from pairing. So fast a quench leaves more disorder than a real glass has, and the composition may really crystallise or unmix. VASP then calculated the cells in r²SCAN+rVV10 at one k-point, without spin. A cell counts as relaxed if no force is over 0.15 eV/Å. A learned potential proposes how the ions follow a strain or a field, and directions in which it slides are pinned. That can leave one cell's modulus a fifth too high. The moduli are Voigt's averages, an upper bound. Neighbours are counted within 1.32 times the cation's usual distance to its three nearest anions, and their means are over the cations. The mean bond length averages each kind of bond's median. The formation energy is from the elements' crystals and molecules, whose runs had their own cutoff and k-meshes, with no correction. The electrons' responses are plain r²SCAN's. ε∞ and the Born charges are from our DFT code, by perturbation theory on a 3×3×3 mesh, and the ions' part of κ from its r²SCAN+rVV10 forces at one k-point. For the charges and the ions' part, our DFT code first relaxed each cell's atoms and volume again, in r²SCAN+rVV10. ε∞, the other values and any relaxed structure shown are of the cells as VASP had relaxed them. The spectrum is VASP's, of independent electrons on a 2×2×2 mesh, with the empty bands raised by HSE06's shift. Tauc's line is fitted where α is 30,000 to 200,000 per cm, and no gap is given where it ends well below the cells' lowest transitions. The index is at 633 nm, from our DFT code's ε∞, with that spectrum's dispersion.", "check_against_measurements": {"summary": "Against measurements on dense films and bulk glasses of oxides and oxynitrides, this method's mean error, and its root-mean-square error in a change, were: density 1% low and 5% (45 cases); Young's modulus 18% low and 21% (29 cases); index 1% high and 3% (34 cases); dielectric constant κ 3% low and 37% (76 cases); Tauc gap 13% low and 23% (31 cases, and 1 with no value). Over amorphous materials of all sorts, they were 1% high and 2% for 50 bond lengths, and 1% high and 13% for 53 coordination numbers. No formation energy or thermal conductivity was compared. Those cases had ε∞, the Born charges and the forces from VASP, so the index and κ with our DFT code's haven't been compared with measurements.", "properties": {"density": {"bar": "met", "least_change_taken_as_resolved": "12%"}, "Young's modulus": {"bar": "missed, with an error in a change of 21% (23% among films), against a bar of 11% and 64% for predicting no change", "least_change_taken_as_resolved": "26%"}, "refractive index": {"bar": "missed, with an error in a change of 4.1% among films, against a bar of 3.5% and 19% for predicting no change", "least_change_taken_as_resolved": "7%"}, "dielectric constant κ": {"bar": "missed, with an error in a change of 37% (45% among films), against a bar of 15% and 90% for predicting no change", "least_change_taken_as_resolved": "57%"}, "Tauc gap": {"bar": "missed, with an error in a change of 23%, against a bar of 9% and 39% for predicting no change", "least_change_taken_as_resolved": "26%"}, "mean bond length": {"bar": "missed, with an error in a change of 2.7% among films, against a bar of 2% and 22% for predicting no change", "least_change_taken_as_resolved": "4%"}, "mean coordination number": {"bar": "missed, with an error in a change of 13% (15% among films), against a bar of 10% and 69% for predicting no change", "least_change_taken_as_resolved": "17%"}}}, "atoms_in_the_cell": {"Bi": 20, "Nb": 14, "O": 65}, "density_g_per_cm3": 6.973, "youngs_modulus_gpa": 61.004, "mean_coordination": 5.676, "mean_bond_length_angstrom": 2.187, "formation_energy_ev_per_atom": -2.111, "static_dielectric_constant": 31.94, "refractive_index": 2.312, "tauc_gap_ev": 3.935, "bulk_modulus_gpa": 39.178, "shear_modulus_gpa": 24.589, "electronic_dielectric_constant": 5.029, "hse06_gap_between_levels_at_gamma_ev": 3.966, "failures": [], "structure_from_the_learned_potential": {"cubic_cell_side_angstrom": 11.969, "positions_angstrom": {"Bi": [[0.387, 6.873, 0.166], [3.844, 8.226, 11.483], [9.245, 7.027, 7.433], [2.95, 7.375, 6.519], [9.33, 1.532, 3.264], [1.464, 11.347, 0.003], [3.21, 11.604, 8.829], [2.696, 5.753, 2.813], [11.739, 9.254, 8.866], [8.737, 7.098, 3.466], [0.471, 8.255, 3.952], [6.261, 4.627, 3.127], [8.964, 3.396, 9.356], [7.206, 7.22, 0.103], [2.558, 3.195, 9.09], [4.866, 8.461, 3.148], [11.927, 2.368, 6.212], [6.123, 2.737, 7.312], [9.19, 10.305, 6.722], [2.0, 1.76, 3.211]], "Nb": [[11.833, 3.117, 11.865], [0.895, 11.195, 5.911], [6.429, 1.449, 10.378], [8.029, 11.244, 0.065], [4.948, 5.993, 8.906], [4.512, 11.621, 1.209], [0.119, 5.626, 8.826], [8.874, 4.169, 5.252], [11.433, 4.271, 2.625], [10.422, 9.245, 0.986], [11.412, 1.101, 9.407], [5.595, 8.953, 7.628], [3.689, 4.17, 5.592], [7.645, 10.456, 3.16]], "O": [[11.279, 0.35, 6.071], [10.058, 2.644, 5.092], [7.08, 8.601, 3.561], [7.934, 3.045, 3.707], [7.574, 5.593, 4.541], [9.914, 10.959, 0.224], [3.421, 2.996, 6.997], [5.363, 6.656, 10.649], [6.005, 0.154, 11.949], [4.16, 5.713, 6.867], [0.426, 5.972, 2.593], [0.499, 1.162, 11.126], [1.099, 10.268, 4.309], [9.38, 9.781, 2.666], [9.19, 8.364, 5.784], [11.518, 7.035, 7.694], [6.028, 4.496, 8.488], [3.884, 7.683, 8.463], [3.278, 3.237, 3.93], [10.364, 5.184, 9.3], [4.872, 1.779, 9.411], [3.942, 0.695, 2.564], [7.924, 11.348, 4.671], [7.441, 6.179, 1.962], [10.298, 2.303, 10.748], [0.682, 3.936, 10.408], [9.515, 7.663, 0.932], [9.639, 8.983, 8.47], [1.633, 0.997, 5.233], [7.983, 0.083, 10.403], [1.206, 4.446, 7.845], [7.062, 9.907, 7.119], [4.821, 6.31, 3.446], [4.644, 8.587, 5.985], [6.454, 7.392, 8.187], [3.477, 5.044, 9.517], [1.145, 3.161, 1.248], [2.426, 5.53, 4.996], [0.968, 1.296, 8.366], [6.967, 2.892, 11.226], [8.039, 3.674, 6.832], [3.514, 10.012, 1.063], [0.45, 3.349, 3.925], [10.416, 2.256, 8.19], [7.997, 0.038, 1.851], [11.528, 8.913, 11.401], [5.352, 7.9, 1.027], [2.295, 10.732, 7.107], [5.84, 10.651, 2.421], [2.485, 7.063, 0.607], [0.019, 8.887, 2.001], [9.917, 4.909, 3.388], [4.819, 10.205, 8.846], [5.5, 3.983, 5.236], [2.455, 7.793, 3.504], [7.523, 9.49, 0.113], [7.464, 1.8, 8.724], [11.701, 9.868, 6.729], [3.278, 0.403, 11.837], [10.95, 11.329, 9.23], [1.911, 10.498, 10.126], [9.974, 5.464, 5.946], [11.069, 4.709, 0.571], [0.958, 6.755, 10.035], [10.604, 2.545, 1.884]]}}, "structure_relaxed_by_dft": {"cubic_cell_side_angstrom": 11.58, "positions_angstrom": {"Bi": [[11.428, 6.6, 0.524], [3.078, 7.494, 10.812], [8.82, 6.704, 7.102], [2.59, 7.311, 6.244], [9.273, 1.053, 3.673], [1.428, 10.846, 0.477], [3.054, 10.974, 9.01], [2.081, 5.683, 3.019], [11.376, 8.795, 8.75], [8.211, 6.657, 2.934], [11.33, 8.374, 3.918], [5.417, 4.746, 2.059], [8.583, 3.116, 9.226], [6.731, 7.812, 11.393], [2.572, 3.001, 8.857], [4.372, 8.611, 2.765], [0.177, 2.646, 5.837], [5.935, 2.155, 7.047], [8.95, 10.104, 6.642], [2.463, 1.862, 3.162]], "Nb": [[0.085, 2.498, 0.116], [0.814, 10.973, 5.608], [6.423, 11.259, 9.18], [8.107, 0.346, 0.151], [5.001, 5.572, 8.662], [4.603, 0.09, 1.0], [0.131, 5.275, 8.822], [7.854, 3.948, 5.029], [10.655, 4.046, 2.659], [9.765, 9.29, 0.835], [11.226, 1.069, 8.909], [5.372, 8.545, 7.589], [3.965, 4.27, 5.513], [7.421, 10.136, 2.929]], "O": [[10.782, 0.674, 5.648], [9.909, 3.31, 4.359], [6.554, 8.469, 3.267], [7.626, 2.217, 4.264], [6.845, 5.027, 3.559], [9.907, 11.226, 0.518], [3.531, 2.894, 6.641], [5.67, 6.131, 10.293], [6.002, 11.535, 11.175], [4.285, 5.799, 6.697], [11.34, 5.947, 2.887], [0.796, 0.85, 10.458], [0.843, 10.28, 3.887], [9.302, 9.507, 2.843], [8.518, 8.237, 5.696], [11.192, 6.472, 7.46], [5.711, 3.85, 8.403], [3.978, 7.579, 8.483], [3.782, 3.691, 3.661], [10.031, 4.912, 9.476], [4.866, 0.798, 8.623], [4.503, 1.763, 1.58], [7.905, 10.995, 4.539], [6.688, 6.376, 1.342], [10.194, 1.993, 10.454], [0.831, 3.536, 10.153], [8.953, 7.54, 0.742], [9.321, 8.552, 8.261], [1.719, 1.109, 5.132], [8.101, 10.918, 10.006], [1.24, 4.195, 7.676], [6.692, 10.043, 7.615], [4.276, 6.346, 2.9], [4.465, 8.547, 5.969], [6.469, 7.048, 7.805], [3.342, 5.041, 9.317], [1.31, 1.54, 1.214], [2.328, 5.336, 5.221], [1.146, 1.396, 7.813], [7.773, 2.034, 11.248], [7.963, 3.507, 6.83], [3.093, 10.789, 1.9], [0.842, 3.267, 3.603], [10.181, 2.356, 7.947], [7.758, 0.444, 2.062], [10.744, 8.853, 10.813], [4.72, 8.424, 0.623], [2.002, 10.142, 6.773], [5.567, 10.651, 2.381], [1.913, 6.993, 1.023], [11.398, 8.622, 1.718], [9.091, 4.807, 2.092], [4.901, 9.8, 9.21], [5.842, 3.972, 5.52], [1.9, 7.653, 4.101], [7.745, 9.787, 0.883], [7.382, 1.207, 8.41], [11.039, 9.582, 6.065], [3.282, 0.078, 11.083], [10.753, 10.919, 8.544], [2.074, 9.378, 10.36], [8.85, 5.568, 5.093], [0.304, 4.249, 0.984], [0.882, 6.597, 9.936], [10.342, 2.41, 1.617]]}}, "run_times": ["r²SCAN response to a field in our DFT code, 8 runs (99 atoms): 32 to 41 s each on one H100.", "r²SCAN+rVV10 relaxation in our DFT code, 4 runs (99 atoms): 105 to 491 s each on 8 vCPUs (AMD EPYC, Intel Xeon).", "r²SCAN+rVV10 force constants in our DFT code, along moves proposed by the learned potential PET-MAD-S 1.6, 4 runs (99 atoms): 253 to 476 s each on 8 vCPUs (AMD EPYC, Intel Xeon)."]}